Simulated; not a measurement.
{"formula": "TbCuS2", "space_group": "P2_1/c", "property": "Bader charges", "method": {"name": "r²SCAN, with Bader's analysis of the density", "program": "our DFT code", "known_error": "In our tests on ten compounds of lanthanides with 4f in the core, our DFT code's charge on the lanthanide was 0.03 to 0.08 e higher than VASP's, and no other element's differed by more."}, "notes": ["Sites are numbered by element in the order of the structure's list, and are given only where an element's atoms differ by 0.05 e or more.", "A Bader charge is not an oxidation state: in a salt it's usually smaller, and in an alloy it also counts how the atoms share the space.", "Our own script averages the atoms' charges, and gives any maximum of the density on a bond between two like atoms of a non-metal or metalloid to those atoms.", "The remaining notes are on the crystal's structure and ground state.", "Tb is calculated as trivalent, with its 4f electrons held in the core, so their moment and levels are left out. Its PAW file is pslibrary's, regenerated with an added f projector that was set by agreement with VASP.", "r²SCAN puts Cu's and Ag's filled d levels too high, so such a compound's gap is typically 0.6 to 1.1 eV too narrow, and can close."], "caution": "The crystal's structure or ground state is in some doubt; see the notes after the results.", "structure": {"cell": {"a": 6.382, "b": 7.006, "c": 6.731, "beta": 97.46}, "sites": [["Tb", "4e", 0.1932, 0.0492, 0.3019], ["Cu", "4e", 0.4174, 0.6574, 0.4459], ["S", "4e", 0.0762, 0.7266, 0.4975], ["S", "4e", 0.4108, 0.115, 0.7198]], "relaxed_in": "r²SCAN", "starting_structure": "a measured one from the Crystallography Open Database"}, "values": {"mean_charges_e": {"Tb": 1.94, "Cu": 0.44, "S": -1.19}, "charges_of_unlike_sites_e": {"S1": -1.24, "S2": -1.15}, "mean_basin_volumes_Å3": {"Tb": 15.7, "Cu": 12.4, "S": 23.2}}, "ground_state": {"method": "r²SCAN", "program": "our DFT code", "energy_above_hull_meV_per_atom": 0, "magnetic_order_without_4f_moments": "none"}, "notes_on_the_results": {"notes": ["The remaining notes are on the crystal's structure and ground state.", "Learned potentials relaxed some other structures of this formula and put them higher, and DFT didn't calculate them, so one may still be lower."]}, "run_times": {"this_property": ["Our DFT code, r²SCAN single point with Bader charges (16 atoms, 126 k-points): 15 s on 16 vCPUs (AMD EPYC)."]}}